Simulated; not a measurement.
{"formula": "Rb3NaF4", "space_group": "I4/mmm", "property": "effective masses", "method": {"name": "r²SCAN without spin–orbit coupling or phonons, as the bare bands' conductivity masses, averaged over each edge's carriers at 300 K", "program": "The DFT code and BoltzTraP2 26.3.1", "known_error": "In our tests against HSE06 with spin–orbit coupling, r²SCAN's mean masses were 8% off for the electrons of 12 semiconductors and 13% off for the holes of nine, which were mostly too light."}, "notes": ["A carrier's mass is the harmonic mean over directions.", "The distance to the next band is the least at one k-point, among the states within 0.1 eV of the edge.", "Coordinates of k are in the reciprocal axes of the conventional cell.", "The remaining notes are on the crystal's structure and ground state.", "The gap of a halide in r²SCAN is typically 25 to 35% too narrow, by our tests."], "values": {"electron_mass_mₑ": 0.51, "electron_masses_by_direction_mₑ": {"in the ab plane": 0.51, "along c": 0.5}, "electron_density_of_states_mass_mₑ": 0.51, "effective_density_of_conduction_states_at_300_K_per_cm3": 9e+18, "conduction_bottom_at": "Γ", "distance_to_the_next_conduction_band_eV": 2.11, "hole_mass_mₑ": 3.0, "hole_masses_by_direction_mₑ": {"in the ab plane": 11, "along c": 1.2}, "hole_density_of_states_mass_mₑ": 15, "effective_density_of_valence_states_at_300_K_per_cm3": 1.5e+21, "valence_top_at": "zone-boundary point k = (0, 0, 1)", "distance_to_the_next_valence_band_eV": 0.0}, "structure": {"cell": {"a": 5.451, "c": 10.881}, "sites": [["Rb", "2a", 0, 0, 0], ["Rb", "4d", 0, 0.5, 0.25], ["Na", "2b", 0, 0, 0.5], ["F", "4c", 0, 0.5, 0], ["F", "4e", 0, 0, 0.2912]], "relaxed_in": "r²SCAN", "starting_structure": "a calculated one from the Alexandria database"}, "ground_state": {"method": "r²SCAN", "program": "dft", "energy_above_hull_meV_per_atom": 67, "magnetic_order": "none"}, "run_times": {"this_property": ["r²SCAN single point with band energies (8 atoms, 75 k-points, bands at 46 k-points): 9 s on 4 vCPUs (Intel Xeon).", "r²SCAN single point with band energies, 4 runs (8 atoms, 75 k-points): from 6 s (bands at 248 k-points) to 8 s (bands at 320 k-points) on 16 vCPUs (Intel Xeon), summing to 27 s.", "BoltzTraP2, band interpolation and Boltzmann transport (8 atoms, 10 bands, 524 irreducible k-points): 10 s on 4 vCPUs (Intel Xeon).", "Together these used 8.5 vCPU-minutes."]}}